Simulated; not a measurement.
{"formula": "CaNi2Zn10", "space_group": "Fmmm", "property": "relaxed structure and formation energy", "method": {"name": "r²SCAN", "program": "dft", "known_error": "On alloys and other crystals with few anions or none in our tests, it missed measured formation enthalpies by 0.05 eV per atom and volumes by 1.5% on average. Its competing phases and elements may have used any of our builds. Put on one zero, their energies agreed within 0.13 meV per atom in nine of ten, but about one magnetic run in fifty ended in another state."}, "notes": ["A learned potential took the relaxation's first steps, and DFT finished it. No distortion of lower symmetry was looked for, except any that an order of spins or orbitals brings, so the crystal may be unstable against one.", "The hull is built from a list of measured and predicted phases of these elements, in the same method. Most of those were relaxed by a learned potential and then loosely by DFT, which in a few left the potential's cell as it was.", "In our tests the cohesive energies of 22 transition metals missed by 0.4 eV per atom on average, and a compound carries its elements' errors in proportion.", "The states at the Fermi level are averaged over about 0.1 eV.", "A label such as Zn1 counts that element's sites, in the structure's order.", "The formation energy is relative to fcc Ca, ferromagnetic fcc Ni and hcp Zn.", "Our list of phases has no other structure of this formula, so none was compared."], "structure": {"cell": {"a": 5.008, "b": 12.355, "c": 12.28}, "sites": [["Ca", "4a", 0, 0, 0], ["Ni", "8e", 0.25, 0.25, 0], ["Zn", "8d", 0.25, 0, 0.25], ["Zn", "16m", 0, 0.1147, 0.3927], ["Zn", "16m", 0, 0.1804, 0.1662]], "relaxed_in": "r²SCAN", "before_relaxation": {"source": "a calculated one from the Alexandria database", "space_group": "Fmmm", "cell": {"a": 5.027, "b": 12.546, "c": 12.646}, "sites": [["Ca", "4a", 0, 0, 0], ["Ni", "8e", 0.25, 0.25, 0], ["Zn", "8d", 0.25, 0, 0.25], ["Zn", "16m", 0, 0.1136, 0.3944], ["Zn", "16m", 0, 0.1819, 0.1656]]}}, "values": {"formation_energy_eV_per_atom": -0.206, "energy_above_hull_meV_per_atom": 47, "cohesive_energy_eV_per_atom": 2.21, "band_gap_eV": 0.0, "states_at_fermi_level_per_eV_per_atom": 0.37, "unenhanced_sommerfeld_coefficient_mJ_per_K2_per_mol_of_atoms": 0.88, "density_g_per_cm3": 7.09, "volume_Å3_per_atom": 14.61, "magnetic_order": "none", "dimensions_of_bonding": 3, "is_polar": false, "nearest_neighbours_Å": {"Ni–Zn": 2.47, "Zn–Zn": 2.5, "Ca–Zn": 3.02}, "neighbours": {"Ca": "16 Zn (4 at 3.02, 8 at 3.16 and 4 at 3.32 Å) and 4 Ni at 3.33 Å", "Ni": "8 Zn (4 at 2.47 and 4 at 2.54 Å), 2 Ni at 2.50 Å and 2 Ca at 3.33 Å [icosahedron]", "Zn1": "10 Zn (2 at 2.50, 4 at 2.58 and 4 at 2.76 Å) and 2 Ca at 3.32 Å [icosahedron]", "Zn2": "2 Ni at 2.47 Å, 8 Zn at 2.58 to 2.90 Å and 2 Ca at 3.16 Å [distorted icosahedron]", "Zn3": "2 Ni at 2.54 Å, 11 Zn at 2.63 to 3.24 Å and 1 Ca at 3.02 Å"}, "lowest_mixture_of_other_formulas": [{"formula": "Ca2Ni3Zn14", "space_group": "R-3m", "share_of_atoms": 0.639, "formation_energy_eV_per_atom": -0.284, "structure_is_from": "our own calculations"}, {"formula": "Ni16Zn53", "space_group": "Cmce", "share_of_atoms": 0.228, "formation_energy_eV_per_atom": -0.201, "structure_is_from": "the Materials Project"}, {"formula": "Ca4Zn51", "space_group": "R-3", "share_of_atoms": 0.133, "formation_energy_eV_per_atom": -0.196, "structure_is_from": "the Materials Project"}], "energy_above_that_mixture_meV_per_atom": 47}, "notes_on_the_results": {"notes": ["The relaxed crystal is itself among the listed phases, one from Alexandria.", "No lower state came from starting with parallel or opposed spins."]}, "run_times": {"relaxation_and_ground_state": ["The learned potential PET-OMat, first guess at the structure, which DFT may not use (13 atoms): 11 s on 4 vCPUs (AMD EPYC).", "r²SCAN single point, 6 runs (13 atoms): from 11 s (160 k-points, light settings) to 23 s (160 k-points, spin-polarised, light settings) on 4 vCPUs (AMD EPYC), summing to 1.8 min.", "r²SCAN single point, 6 runs: from 11 s (13 atoms, 500 k-points) to 36 s (26 atoms, 96 k-points, spin-polarised, light settings) on 16 vCPUs (AMD EPYC), summing to 1.8 min.", "r²SCAN relaxation, 2 runs (13 atoms): 12 s (180 k-points, 7 steps) and 16 s (500 k-points, 5 steps) on 16 vCPUs (AMD EPYC).", "r²SCAN single point with band energies (13 atoms, 256 k-points, bands at 224 k-points): 18 s on 16 vCPUs (AMD EPYC).", "Together these used 49 vCPU-minutes."]}}